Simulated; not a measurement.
{"formula": "CaY2Au6", "space_group": "P6/mmm", "property": "relaxed structure and formation energy", "method": {"name": "r²SCAN", "program": "our DFT code", "known_error": "On alloys and other crystals with few anions or none in our tests, it missed measured formation enthalpies by 0.05 eV per atom and volumes by 1.5% on average. Its competing phases and elements may have used any of our builds. Put on one zero, their energies agreed within 0.13 meV per atom in nine of ten, but about one magnetic run in fifty ended in another state."}, "notes": ["A learned potential took the relaxation's first steps, and DFT finished it. No distortion of lower symmetry was looked for, except any that an order of spins or orbitals brings, so the crystal may be unstable against one.", "The values with spin–orbit coupling rest on a further run, with no atom moved. All the others leave it out. In our tests on six compounds, our DFT code and VASP differed by 0.01 eV per atom on average in the coupling's effect on the formation energy.", "The hull is built from a list of measured and predicted phases of these elements, in the same method. Most of those were relaxed by a learned potential and then loosely by DFT, which in a few left the potential's cell as it was.", "In our tests the cohesive energies of 22 transition metals missed by 0.4 eV per atom on average, and a compound carries its elements' errors in proportion.", "The states at the Fermi level are averaged over about 0.1 eV.", "The formation energy is relative to fcc Ca, hcp Y (ferromagnetic in r²SCAN, unlike the real metal; the moments lower that metal by about 40 meV per Y atom) and fcc Au.", "Our list of phases has no other structure of this formula, so none was compared."], "values": {"formation_energy_eV_per_atom": -0.788, "energy_above_hull_meV_per_atom": 79, "cohesive_energy_eV_per_atom": 4.22, "band_gap_eV": 0.0, "states_at_fermi_level_per_eV_per_atom": 0.55, "unenhanced_sommerfeld_coefficient_mJ_per_K2_per_mol_of_atoms": 1.29, "density_g_per_cm3": 11.78, "volume_Å3_per_atom": 21.92, "magnetic_order": "none", "formation_energy_with_spin_orbit_eV_per_atom": -0.804, "band_gap_with_spin_orbit_eV": 0.0, "states_at_fermi_level_with_spin_orbit_per_eV_per_atom": 0.57, "dimensions_of_bonding": 3, "is_polar": false, "nearest_neighbours_Å": {"Au–Au": 2.7, "Ca–Au": 3.21, "Y–Au": 3.21}, "neighbours": {"Ca": "12 Au at 3.21 Å and 2 Ca at 3.46 Å", "Y": "12 Au at 3.21 Å and 2 Y at 3.46 Å", "Au": "5 Au (1 at 2.70, 2 at 2.71 and 2 at 3.46 Å), 4 Y at 3.21 Å and 2 Ca at 3.21 Å"}, "lowest_mixture_of_other_formulas": [{"formula": "YAu2", "space_group": "I4/mmm", "share_of_atoms": 0.667, "formation_energy_eV_per_atom": -0.919, "structure_is_from": "the Materials Project"}, {"formula": "CaAu2", "space_group": "Imma", "share_of_atoms": 0.333, "formation_energy_eV_per_atom": -0.763, "structure_is_from": "the Materials Project"}], "energy_above_that_mixture_meV_per_atom": 79}, "structure": {"cell": {"a": 8.114, "c": 3.461}, "sites": [["Ca", "1a", 0, 0, 0], ["Y", "2c", "1/3", "2/3", 0], ["Au", "6k", 0.3338, 0, 0.5]], "relaxed_in": "r²SCAN", "before_relaxation": {"source": "a guess, made by putting other elements into a known structure and scaling its cell", "space_group": "P6/mmm", "cell": {"a": 8.046, "c": 3.555}, "sites": [["Ca", "1a", 0, 0, 0], ["Y", "2c", "1/3", "2/3", 0], ["Au", "6k", 0.3319, 0, 0.5]]}}, "notes_on_the_results": {"notes": ["No lower state came from starting with parallel or opposed spins."]}, "run_times": {"relaxation_and_ground_state": ["The learned potential PET-MAD, first guess at the structure, which DFT may not use (9 atoms): 14 s on 4 vCPUs (AMD EPYC).", "Our DFT code, r²SCAN single point, 8 runs (9 atoms): from 9 s (250 k-points, light settings) to 25 s (250 k-points, spin-polarised, light settings) on 4 vCPUs (Intel Xeon), summing to 2.2 min.", "Our DFT code, r²SCAN single point, 3 runs (18 atoms, spin-polarised, light settings): from 9 s (5×5×5 k-mesh) to 21 s (180 k-points) on 16 vCPUs (AMD EPYC), summing to 40 s.", "Our DFT code, r²SCAN relaxation (9 atoms, 275 k-points, 5 steps): 25 s on 4 vCPUs (Intel Xeon).", "Our DFT code, r²SCAN single point with band energies (9 atoms, 275 k-points, bands at 118 k-points): 11 s on 16 vCPUs (AMD EPYC).", "Our DFT code, r²SCAN single point with density of states (9 atoms, 144 k-points, 1,152-point k-mesh for the density of states): 17 s on 4 vCPUs (Intel Xeon).", "Our DFT code, r²SCAN+SOC single point with density of states (9 atoms, 144 k-points, 1,152-point k-mesh for the density of states): 23 s on 16 vCPUs (AMD EPYC).", "Together these used 32 vCPU-minutes."]}}